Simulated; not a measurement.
{"formula": "Na2ZnB2O5", "space_group": "C2/c", "property": "relaxed structure and formation energy", "method": {"name": "r²SCAN", "program": "dft", "known_error": "On oxides and halides in our tests, it missed measured formation enthalpies by 0.07 eV per atom and volumes by 1% on average. Its competing phases and elements may have used any of our builds. Put on one zero, their energies agreed within 0.13 meV per atom in nine of ten, but about one magnetic run in fifty ended in another state."}, "notes": ["The hull is built from a list of measured and predicted phases of these elements, in the same method. Most of those were relaxed by a learned potential and then loosely by DFT, which in a few left the potential's cell as it was.", "A label such as O1 counts that element's sites, in the structure's order.", "The formation energy is relative to bcc Na, hcp Zn, α-rhombohedral B and O₂ molecules.", "Our list of phases has no other structure of this formula, so none was compared.", "The gap in r²SCAN is typically 20 to 30% too narrow, by our tests."], "values": {"formation_energy_eV_per_atom": -2.26, "energy_above_hull_meV_per_atom": 16, "cohesive_energy_eV_per_atom": 5.28, "band_gap_eV": 4.04, "gap_is_direct": false, "least_direct_gap_eV": 4.06, "density_g_per_cm3": 2.91, "volume_Å3_per_atom": 12.13, "magnetic_order": "none", "dimensions_of_bonding": 3, "is_polar": false, "nearest_neighbours_Å": {"B–O": 1.35, "Zn–O": 1.93, "Na–O": 2.26}, "neighbours": {"Na": "7 O (5 at 2.26 to 2.62 and 2 at 3.07 to 3.14 Å) and 1 Zn at 2.96 Å", "Zn": "4 O (2 at 1.93 and 2 at 1.94 Å) [ZnO₄ tetrahedron, angles 103 to 115°]", "B": "3 O (1 at 1.35, 1 at 1.37 and 1 at 1.42 Å)", "O1": "2 B at 1.42 Å (132° apart) and 2 Na at 2.62 Å", "O2": "1 B at 1.35 Å, 1 Zn at 1.93 Å (B–O–Zn 119°) and 3 Na (1 at 2.26, 1 at 2.47 and 1 at 3.14 Å)", "O3": "1 B at 1.37 Å, 1 Zn at 1.94 Å (B–O–Zn 116°) and 3 Na (1 at 2.32, 1 at 2.41 and 1 at 3.07 Å)"}, "shortest_distances_of_other_pairs_Å": {"Na–B": 2.83, "Na–Na": 3.28}, "lowest_mixture_of_other_formulas": [{"formula": "NaBO2", "space_group": "R-3c", "share_of_atoms": 0.8, "formation_energy_eV_per_atom": -2.435, "structure_is_from": "the Materials Project"}, {"formula": "ZnO", "space_group": "P6_3mc", "share_of_atoms": 0.2, "formation_energy_eV_per_atom": -1.636, "structure_is_from": "the Materials Project"}], "energy_above_that_mixture_meV_per_atom": 16}, "structure": {"cell": {"a": 5.892, "b": 8.914, "c": 9.309, "beta": 96.92}, "sites": [["Na", "8f", 0.0128, 0.2106, 0.0693], ["Zn", "4e", 0, 0.7829, 0.25], ["B", "8f", 0.1609, 0.5011, 0.6659], ["O", "4e", 0, 0.4346, 0.25], ["O", "8f", 0.1712, 0.3518, 0.6409], ["O", "8f", 0.1958, 0.1, 0.8898]], "relaxed_in": "r²SCAN", "before_relaxation": {"source": "a calculated one from the Open Quantum Materials Database", "space_group": "C2/c", "cell": {"a": 5.817, "b": 8.88, "c": 8.861, "beta": 102}, "sites": [["Na", "8f", 0.0246, 0.2027, 0.0792], ["Zn", "4e", 0, 0.8, 0.25], ["B", "8f", 0.1554, 0.488, 0.6647], ["O", "4e", 0, 0.446, 0.25], ["O", "8f", 0.1862, 0.337, 0.6547], ["O", "8f", 0.2143, 0.0848, 0.905]]}}, "notes_on_the_results": {"notes": ["DFT reaches this structure both by itself and after a learned potential has taken the relaxation's first steps. No distortion of lower symmetry was looked for, except any that an order of spins or orbitals brings, so the crystal may be unstable against one.", "Through its 7 O, Na shares a face with 1 Na, edges with 3 Na, 2 Zn and 2 B, and corners with 4 Na, 2 Zn and 4 B. Through its 4 O, Zn shares edges with 4 Na, and corners with 4 Na and 4 B. Through its 3 O, B shares edges with 2 Na, and corners with 4 Na, 2 Zn and 1 B (B–O–B 132°).", "No moments survive from a start with parallel spins.", "The band gap is indirect, from a point near k = (0.25, 0, 0.08) to Γ. At their nearest, the two edges' k-points lie 0.28 Å⁻¹ apart. The least direct gap lies at Γ. Here k is in the reciprocal axes of the conventional cell."]}, "run_times": {"relaxation_and_ground_state": ["The learned potential PET-MAD, first guess at the structure, which DFT may not use (20 atoms): 17 s on 4 vCPUs (AMD EPYC).", "r²SCAN single point, 2 runs (20 atoms, 45 k-points, spin-polarised): 15 to 29 s each on 4 vCPUs (Intel Xeon).", "r²SCAN single point (20 atoms, 180 k-points): 10 s on 16 vCPUs (Intel Xeon).", "r²SCAN relaxation, 3 runs (20 atoms): from 5 s (32 k-points, 2 steps) to 15 s (32 k-points, 8 steps) on 16 vCPUs, summing to 26 s.", "r²SCAN single point with band energies (20 atoms, 45 k-points, bands at 79 k-points): 4 s on 16 vCPUs (AMD EPYC).", "r²SCAN single point with band energies (20 atoms, 45 k-points, bands at 16 k-points): 24 s on 4 vCPUs (Intel Xeon).", "Together these used 16 vCPU-minutes."]}}